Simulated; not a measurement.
{"formula": "YScAs", "space_group": "I4/mmm", "property": "magnetic ground state among collinear orders", "method": {"name": "r²SCAN", "program": "dft", "known_error": "On metals with no moment on V to Ni or in an f shell in our tests, it told rightly whether a magnet has a net moment or is an antiferromagnet in 4 of 7, gave moments to 7 of 18 that have no magnetic order, and made weak magnets' moments several times too large. Its competing phases and elements may have used any of our builds. Put on one zero, their energies agreed within 0.13 meV per atom in nine of ten, but about one magnetic run in fifty ended in another state."}, "notes": ["The moments are spins alone, and a site's is that within a sphere whose radius is about 0.4 of its atom's shortest bond.", "r²SCAN can give a metal moments that are too large, or that the real one lacks, and can choose the wrong order."], "caution": "Some of these results are doubtful; see the notes after them.", "values": {"magnetic_order": "ferromagnetic", "kind_of_order_is_decided_in_this_method": true, "net_moment_μB_per_formula_unit": 1.3, "magnetisation_T": 0.23, "site_moments_μB": {"Y": 0.22, "Sc": 0.53}, "spin_polarisation_at_fermi_level_percent": -15, "list_of_orders": [{"order": "parallel spins", "energy_meV_per_magnetic_atom": 0}, {"order": "another order (0.1 μB on Y)", "energy_meV_per_magnetic_atom": 17.2}, {"order": "spins opposed in all of the other Sc–Sc pairs at 4.13 Å (0.1 μB on Y and 0.5 μB on only half of the Sc)", "energy_meV_per_magnetic_atom": 36}]}, "structure": {"cell": {"a": 4.133, "c": 15.734}, "sites": [["Y", "4e", 0, 0, 0.1784], ["Sc", "4c", 0, 0.5, 0], ["As", "4e", 0, 0, 0.3711]], "relaxed_in": "r²SCAN", "starting_structure": "a calculated one from the Alexandria database"}, "ground_state": {"method": "r²SCAN", "program": "dft", "energy_above_hull_meV_per_atom": 47}, "notes_on_the_results": {"notes": ["By their coarse meshes of k-points, the list's energies can be several meV off.", "The polarisation is averaged over about 0.1 eV, and is negative since it favours the minority spin.", "Another structure of this formula, one from Alexandria in space group P4/nmm, lies 19 meV per atom below the crystal.", "This is the lowest state found from 12 collinear starts. The list's distances and energies, per Sc, are from rougher runs with fewer k-points, on the structure relaxed from parallel spins. With the two compared states relaxed and with the full k-points, the best other state lies 12.6 meV per Sc higher. The list leaves out further states, from +44 up."]}}